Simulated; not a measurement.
{"formula": "K2MgSnS4", "space_group": "I-4", "property": "Bader charges", "method": {"name": "r²SCAN+rVV10, with Bader's analysis of the density", "program": "our DFT code", "known_error": "In our tests on over 100 crystals, our DFT code's and VASP's mean charges of an element differed by 0.01 e in the median, and by about 0.3 e at most, in perchlorates, where our DFT code's match a calculation with all the electrons."}, "notes": ["A Bader charge is not an oxidation state: in a salt it's usually smaller, and in an alloy it also counts how the atoms share the space.", "Our own script averages the atoms' charges, and gives any maximum of the density on a bond between two like atoms of a non-metal or metalloid to those atoms.", "The values leave out spin–orbit coupling.", "The remaining notes are on the crystal's structure and ground state.", "The gap in r²SCAN+rVV10 is typically 20 to 30% too narrow, by our tests."], "values": {"mean_charges_e": {"K": 0.83, "Mg": 1.67, "Sn": 1.6, "S": -1.23}, "mean_basin_volumes_Å3": {"K": 22.1, "Mg": 6.6, "Sn": 18.3, "S": 37.3}}, "structure": {"cell": {"a": 7.193, "c": 8.438}, "sites": [["K", "2a", 0, 0, 0], ["K", "2c", 0, 0.5, 0.25], ["Mg", "2b", 0, 0, 0.5], ["Sn", "2d", 0, 0.5, 0.75], ["S", "8g", 0.1684, 0.2648, 0.6082]], "relaxed_in": "r²SCAN+rVV10", "starting_structure": "a calculated one, made by putting other elements into a structure from the Materials Project or the Crystallography Open Database and relaxing it with the learned potential PET-OMat"}, "ground_state": {"method": "r²SCAN+rVV10", "program": "our DFT code", "energy_above_hull_meV_per_atom": 15, "magnetic_order": "none"}, "run_times": {"this_property": ["Our DFT code, r²SCAN+rVV10 single point with Bader charges (8 atoms, 192 k-points): 36 s on 4 vCPUs (Intel Xeon)."]}}